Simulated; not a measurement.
{"formula": "PdCuAl", "space_group": "Cmcm", "property": "orbital make-up of the electronic states", "method": {"name": "r²SCAN, with Löwdin's projections of the states", "program": "our DFT code", "known_error": "In our tests on 61 crystals, our DFT code and VASP agreed within 0.05 eV on a centre and 1 point on a share nine times in ten, but another choice of orbitals often changes a share by 10 to 60% of itself, and typically moves a centre by 0.1 eV, or by 0.3 for an early metal's d and 0.7 for a metal's p."}, "notes": ["Our DFT code projects the states on free atoms' orbitals, made orthogonal by Löwdin's method, and our own script averages over energy, so counts and shares are approximate.", "A shell's centre is the mean energy of the middle 80% of its filled states, over all its element's atoms, and its marks are the means around their 10% and 90% points. Its count includes its share of the bonds, so a formally empty shell has one too.", "Energies are from the Fermi level, and states are counted down to −12 eV, or −17 for Al 3p. A shell may have gaps between its marks, so its centre is a mean and needn't be a level. Weight in a distant band can pull a mark far out, and the centre too.", "Densities of states are of both spins, and are converged to about 5%, except beside narrow peaks and in dips. Those at the Fermi level are averaged over about 0.1 eV, so beside a steep edge they take in its tail.", "The rest of the states lies in shells that aren't named, such as most elements' outer s, or in no orbital, as between the atoms. Most metals' empty p shells aren't projected on, so their neighbours' counts and shares take in part of that weight."], "values": {"filled_shells": {"Pd 4d": {"electrons_per_atom": 9.4, "centre_eV": -3.95, "lower_mark_eV": -5.9, "upper_mark_eV": -2.0}, "Cu 3d": {"electrons_per_atom": 9.7, "centre_eV": -3.16, "lower_mark_eV": -4.6, "upper_mark_eV": -2.1}, "Al 3p": {"electrons_per_atom": 2.3, "centre_eV": -4.18, "lower_mark_eV": -7.6, "upper_mark_eV": -0.8}}, "states_at_the_fermi_level_per_eV_per_atom": 0.22, "mean_states_per_eV_per_atom_in_ranges_from_the_fermi_level": {"−1.5 to 0 eV": 0.34, "−0.3 to 0 eV": 0.24, "0 to 0.3 eV": 0.21, "0 to 1.5 eV": 0.26}, "shares_at_the_fermi_level_percent": {"Al 3p": 41, "Pd 4d": 18, "Cu 3d": 12, "the rest": 29}, "states_at_the_fermi_level_per_eV_per_atom_of_its_element": {"Pd 4d": 0.12, "Cu 3d": 0.077, "Al 3p": 0.27}}, "structure": {"cell": {"a": 3.31, "b": 12.209, "c": 3.951}, "sites": [["Pd", "4c", 0, 0.0818, 0.25], ["Cu", "4c", 0, 0.7533, 0.25], ["Al", "4c", 0, 0.4079, 0.25]], "relaxed_in": "r²SCAN", "starting_structure": "a calculated one from the Alexandria database"}, "ground_state": {"method": "r²SCAN", "program": "our DFT code", "energy_above_hull_meV_per_atom": 42, "magnetic_order": "none"}, "notes_on_the_results": {"notes": ["Within 1.5 eV of the Fermi level the density of states, per eV and atom and averaged over about 0.1 eV, is highest (0.67) at the lower end of that range. Within 1.5 eV of the Fermi level it is lowest (0.20) at the upper end of that range."]}, "run_times": {"this_property": ["Our DFT code, r²SCAN single point with density of states (6 atoms, 1,089 k-points, 7,497-point k-mesh for the density of states): 21 s on 16 vCPUs (AMD EPYC)."]}}